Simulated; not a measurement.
{"formula": "C24H16HgMn2N4S6Sb2", "space_group": "P-1", "property": "refractive index and optical absorption", "method": {"name": "r²SCAN+rVV10 by independent particles, moved to HSE06's gap, without excitons, local fields, phonons or spin–orbit coupling", "program": "dft", "known_error": "We have no test on magnets, and in our tests on 54 other crystals with direct gaps over 1.2 eV, it missed the refractive index measured below the gap by 3% on average."}, "notes": ["The onsets share the error of HSE06's gap. In our tests on eight chalcogenides of divalent manganese, HSE06 missed the measured gap by 0.3 eV on average, and was about 1 eV too narrow in the one oxide.", "The remaining notes are on the crystal's structure and ground state.", "Without a U, the gap in r²SCAN+rVV10 of a compound with moments on an open d shell can be several times too narrow.", "r²SCAN+rVV10 can choose the wrong magnetic order, or give one to a crystal that really has none."], "caution": "Some of these results are doubtful; see the notes after them.", "values": {"refractive_index_at_long_wavelengths": 2.16, "electronic_permittivity": 4.68, "refractive_index_at_589_nm": 2.37, "refractive_index_at_589_nm_by_polarisation": {"at 39° from a": 2.19, "at 50° from c": 2.37, "at 40° from c": 2.55}, "birefringence_at_long_wavelengths": 0.371, "birefringence_at_589_nm": 0.355, "abbe_number": null, "onset_of_direct_absorption_at_1_per_μm_eV": 2.14, "onset_above_band_gap_eV": 0.13, "onset_of_direct_absorption_at_10_per_μm_eV": 3.84, "direct_absorption_at_589_nm_per_μm": 0.82, "efficiency_of_an_ideal_solar_cell_0.5_μm_thick_by_direct_absorption_percent": 18.0}, "structure": {"cell": {"a": 7.669, "b": 8.43, "c": 11.457, "alpha": 106.92, "beta": 93.15, "gamma": 101.51}, "sites": [["N", "2i", 0.2168, 0.5874, 0.7908], ["N", "2i", 0.4292, 0.7514, 0.6628], ["H", "2i", -0.0201, 0.171, 0.4275], ["H", "2i", 0.0956, 0.7055, 0.1437], ["H", "2i", 0.1136, 0.8462, 0.3676], ["H", "2i", 0.1241, 0.5746, 0.9525], ["H", "2i", 0.1594, 0.3294, 0.3098], ["H", "2i", 0.3871, 0.5863, 0.3065], ["H", "2i", 0.382, 0.0445, 0.3442], ["H", "2i", 0.4026, 0.1386, 0.5742], ["Mn", "2i", 0.4307, 0.8238, 0.8702], ["Hg", "1a", 0, 0, 0], ["C", "2i", 0.0112, 0.6463, 0.1992], ["C", "2i", 0.0219, 0.7241, 0.3236], ["C", "2i", 0.0731, 0.2911, 0.4751], ["C", "2i", 0.0855, 0.3566, 0.6055], ["C", "2i", 0.1101, 0.5101, 0.8545], ["C", "2i", 0.1721, 0.3788, 0.4094], ["C", "2i", 0.2047, 0.5138, 0.6682], ["C", "2i", 0.2943, 0.5372, 0.47], ["C", "2i", 0.3135, 0.6034, 0.5995], ["C", "2i", 0.3983, 0.6336, 0.4062], ["C", "2i", 0.4738, 0.1615, 0.3997], ["C", "2i", 0.4863, 0.215, 0.5282], ["Sb", "2i", 0.3827, 0.2472, 0.8773], ["S", "2i", 0.1488, 0.9702, 0.822], ["S", "2i", 0.341, 0.3448, 0.0891], ["S", "2i", 0.3697, 0.8864, 0.0942]], "relaxed_in": "r²SCAN+rVV10", "starting_structure": "a measured one from the Crystallography Open Database"}, "ground_state": {"method": "r²SCAN+rVV10", "program": "dft", "energy_above_hull_meV_per_atom": 160, "magnetic_order": "antiferromagnetic"}, "notes_on_the_results": {"notes": ["Every transition is moved up by 1.05 eV, which makes the least direct gap 2.04 eV, as in HSE06. The band gap in HSE06 is 2.01 eV, and without phonons nothing is absorbed between the two.", "The transition across r²SCAN+rVV10's least direct gap is forbidden or nearly so: its Kane energy 2|p|²/m is under 0.01 eV. The first transition at that point whose mean Kane energy is 1 eV or more lies 2.37 eV higher.", "Some polarisation reaches 1 per μm at 2.07 eV, and at 2.27 eV all of them do, a spread of 0.20 eV. The first polarisation lies at 34° from b and the last at 39° from b, 52° apart. In between, the strongest absorption falls back to 1.6 per μm, at 2.15 eV.", "Up to 9 eV, the mean ε₂, smoothed by 0.1 eV, has peaks of 0.60 at 2.3 eV, 6.7 at 4.9 eV, 4.9 at 6.0 eV and 4.6 at 7.0 eV.", "Light of 589 nm lies above the direct gap, so the index there is the real part of a complex one, which we haven't tested and which can change fast with the wavelength. The mean index rises by 0.0286 from 656 to 486 nm, for an Abbe number of 48.0, which doesn't count, since the crystal absorbs at or near those wavelengths.", "Sunlight (AM1.5G) offers 14.4 mA/cm² above the band gap of 2.01 eV, of which a film 500 nm thick on a mirror, with no reflection at its front, absorbs 11.5. With only the radiative loss of a perfect absorber with that gap, a film's efficiency would be 18.0%. That is as uncertain as the absorption near the edge.", "The shift exceeds the gap that it corrects, so the strength of the absorption near the edge is uncertain. Where that absorption is strong, the index is uncertain too, even at long wavelengths. In a magnet one shift for all transitions is crude, and those within an ion's own shell, which colour many such crystals, are missing. Local fields would lower the index and the absorption most for light polarised perpendicular to its chains. If p, d or f levels of Hg and Sb form a band edge, spin–orbit coupling mixes them, which can brighten a weak or forbidden transition, though not one that parity forbids, and can shrink the spread between polarisations."]}, "run_times": {"this_property": ["HSE06 single point with band energies (110 atoms, 4 k-points, bands at 3 k-points, spin-polarised): 2.5 min on 32 vCPUs (AMD EPYC).", "r²SCAN+rVV10 single point with independent-particle optics (110 atoms, 30 k-points, 572 bands, k·p interpolation between the k-points, spin-polarised): 6.2 min on 16 vCPUs (AMD EPYC).", "r²SCAN+rVV10 single point with independent-particle optics (110 atoms, 30 k-points, 1 k-point for the optics, 156 empty bands, spin-polarised): 12 min on 16 vCPUs (AMD EPYC).", "Together these used 6.2 vCPU-hours."]}}